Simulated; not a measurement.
{"formula": "C10H14N2O4", "space_group": "P-1", "property": "band gap", "method": {"name": "HSE06, without phonons or spin–orbit coupling, but for the values that name the coupling", "program": "dft", "known_error": ""}, "notes": ["Coordinates of k are in the reciprocal axes of the conventional cell."], "caution": "The crystal's structure or ground state is in some doubt; see the notes after the results.", "values": {"band_gap_eV": 2.1, "gap_type": "indirect", "valence_top_at": "zone-boundary point k = (0.5, 0, 0)", "conduction_bottom_at": "Γ", "least_direct_gap_eV": 2.18, "least_direct_gap_at": "zone-boundary point k = (0.5, 0, 0)", "band_gap_with_spin_orbit_eV": 2.1}, "structure": {"cell": {"a": 5.109, "b": 9.676, "c": 10.401, "alpha": 74.38, "beta": 75.9, "gamma": 83.26}, "sites": [["C", "2i", 0.0274, 0.2776, 0.4164], ["C", "2i", 0.0835, 0.8121, 0.2874], ["C", "2i", 0.0919, 0.2965, 0.6412], ["C", "2i", 0.1489, 0.8318, 0.5153], ["C", "2i", 0.1541, 0.3441, 0.4866], ["C", "2i", 0.1828, 0.3451, 0.8457], ["C", "2i", 0.205, 0.8767, 0.3606], ["C", "2i", 0.3013, 0.4631, 0.8807], ["C", "2i", 0.4066, 0.816, 0.8715], ["C", "2i", 0.4548, 0.0448, 0.1591], ["H", "2i", 0.0328, 0.6572, 0.1074], ["H", "2i", 0.0681, 0.3116, 0.3057], ["H", "2i", 0.1248, 0.8453, 0.1769], ["H", "2i", 0.1645, 0.86, 0.7465], ["H", "2i", 0.2092, 0.5681, 0.8364], ["H", "2i", 0.249, 0.4467, 0.9918], ["H", "2i", 0.2799, 0.2411, 0.8874], ["H", "2i", 0.2729, 0.0662, 0.1175], ["H", "2i", 0.3444, 0.4416, 0.6319], ["H", "2i", 0.3643, 0.5029, 0.2605], ["H", "2i", 0.3893, 0.7626, 0.9799], ["H", "2i", 0.4528, 0.0148, 0.3722], ["H", "2i", 0.4069, 0.0306, 0.8904], ["H", "2i", 0.4676, 0.2564, 0.1866], ["O", "2i", 0.1426, 0.8374, 0.8467], ["O", "2i", 0.2639, 0.8981, 0.5727], ["O", "2i", 0.3154, 0.4427, 0.4314], ["O", "2i", 0.4133, 0.5382, 0.16], ["N", "2i", 0.2165, 0.3673, 0.6987], ["N", "2i", 0.3754, 0.9802, 0.3052]], "relaxed_in": "r²SCAN+rVV10", "starting_structure": "a measured one from the Crystallography Open Database"}, "ground_state": {"method": "r²SCAN+rVV10", "program": "dft", "energy_above_hull_meV_per_atom": 196, "band_gap_eV": 1.42, "magnetic_order": "none"}, "notes_on_the_results": {"notes": ["Spin–orbit coupling doesn't change the gap in r²SCAN on this structure, and so is taken not to change HSE06's.", "The remaining notes are on the crystal's structure and ground state.", "Its volume ends 6% smaller than in the measured structure from which it began. The calculation leaves out thermal and zero-point expansion.", "Another structure of this formula, in space group P2_1/c, made of separate C₅H₇O₂N molecules, lies 63 meV per atom below the crystal."]}, "run_times": {"this_property": ["HSE06 single point with band energies (60 atoms, 36 k-points, bands at 6 k-points): 50 s on 32 vCPUs (Intel Xeon).", "r²SCAN single point, 2 runs (60 atoms): 10 s (20 k-points) and 35 s (96 k-points) on 16 vCPUs (Intel Xeon).", "r²SCAN single point with band energies, 2 runs (60 atoms, 20 k-points): 11 s (bands at 91 k-points) and 13 s (bands at 29 k-points) on 16 vCPUs.", "r²SCAN+SOC single point with band energies (60 atoms, 20 k-points, with a search for the band edges over many further k-points): 35 s on 16 vCPUs (Intel Xeon).", "Together these used 54 vCPU-minutes.", "Of these, the runs added for a study of the band edges with spin–orbit coupling (methods run: r²SCAN, r²SCAN+SOC) used 28 vCPU-minutes.", "A calculation may also rest on runs that weren't added for it."]}}